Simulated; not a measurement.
{"material": "amorphous Al₀.₆Si₀.₄O₁.₂₄N₀.₃₁ on 4H-SiC", "family": "amorphous insulators on GaN and silicon carbide", "design": {"channel": "4H-SiC", "host": "Al", "guest": "Si", "share": 0.4, "nitrogen": 0.2}, "what": "one periodic stack of amorphous Al₀.₆Si₀.₄O₁.₂₄N₀.₃₁ and 4H-SiC(0001), with two interfaces", "formula": "Al27C120H24N15O66Si138", "method": "Quenched from the melt with the learned potential PET-MAD, and partly relaxed in r²SCAN with the channel's inner planes held. The barriers use this stack's line-up, HSE06 edges for the channel, and dielectric-dependent PBE0 edges for the vibrating glass. The channel is two mirrored halves, whose backs are capped with hydrogen and face each other across a gap.", "check_against_measurements": {"summary": "Barriers for holes were compared with 18 photoemission values from three groups, mostly of simple oxides on GaN. A change of insulator within one group's values was 0.63 eV off, against 1.03 eV for predicting no change, but among the metal oxides alone it was hardly better than predicting no change. Barriers for electrons failed the same check (1.6 eV off, no better than no change), and oxynitrides, the interface's own dipole and the other properties are unchecked.", "properties": {"barrier for holes": {"bar": "missed, with an error in a change of 0.63 eV, where 0.5 was allowed and predicting no change gives 1.03", "least_change_taken_as_resolved": "0.65 eV"}}, "failed": {"barrier for electrons": "an error in a change of 1.63 eV, against a bar of 0.50 and 1.60 for predicting no change"}}, "known_limit": "Against 12 measured cases on GaN and SiC, ten of this method's conduction edges were within about 0.8 eV, as often high as low. MgO's was about 3 eV too low, and that of an oxide of Al and Ti 1.5 eV too high. So a change in the barrier for electrons between insulators was no better than predicting none.", "caveats": ["By our own rule, a cell is partly crystallised if its cations' strongest Bragg peak is over half a perfect crystal's. Glassy ones have 0.15 to 0.4 of it, and some lie between.", "The hybrid's gaps of these glasses can miss those of real films by about 2 eV either way. Silica's is 9.9 eV against a measured 8.9 (Afanas'ev and Stesmans, 2000), and MgO's barriers on GaN are 2.3 eV for holes and 0.1 for electrons, against a measured 1.2 and 2.8 (Supardan and colleagues, 2019)."], "against_photoemission": "This very pair wasn't compared. In the check's Al₂O₃ on 4H-SiC, the insulator's conduction edge over the channel's valence edge is 0.82 eV below one group's measured value, and the barrier for holes is 0.71 eV above one group's measured value. Nitrogen moves the valence edge, and this design may miss by another amount.", "quench_ps": 13.8, "partly_crystallised": false, "strongest_bragg_peak_of_the_cations": 0.229, "barriers_ev": {"electrons": 1.498, "holes": 2.035}, "r2scan_gap_at_one_k_point_ev": 0.59, "largest_force_left_ev_angstrom": 0.091, "structure_from_learned_potential": {"lattice_angstrom": [[9.228, 5.328, 0.0], [-9.228, 5.328, 0.0], [0.0, 0.0, 44.576]], "sites_fractional": [["Si", 0.0013, 0.4968, 0.6165], ["Si", 0.1635, 0.8341, 0.6157], ["Si", 0.0019, 0.999, 0.6142], ["Si", 0.1675, 0.3343, 0.6128], ["Si", 0.3279, 0.6691, 0.6147], ["Si", 0.3331, 0.1709, 0.6126], ["Si", 0.4994, 0.5076, 0.6139], ["Si", 0.6731, 0.843, 0.6184], ["Si", 0.4993, 0.0041, 0.6148], ["Si", 0.665, 0.335, 0.6159], ["Si", 0.8322, 0.6645, 0.6152], ["Si", 0.8398, 0.1686, 0.6175], ["C", 0.1629, 0.668, 0.6007], ["C", 0.3319, 0.0014, 0.6007], ["C", 0.1658, 0.1667, 0.5996], ["C", 0.332, 0.5042, 0.6001], ["C", 0.5017, 0.8357, 0.6028], ["C", 0.5009, 0.3387, 0.6003], ["C", 0.6684, 0.6736, 0.6018], ["C", 0.8359, 0.0021, 0.6016], ["C", 0.6695, 0.1687, 0.6022], ["C", 0.8339, 0.498, 0.6017], ["C", 0.9991, 0.8327, 0.6005], ["C", 0.0001, 0.333, 0.6005], ["Si", 0.1653, 0.6667, 0.5585], ["Si", 0.3329, 0.9997, 0.5583], ["Si", 0.166, 0.1663, 0.5576], ["Si", 0.333, 0.501, 0.558], ["Si", 0.5009, 0.8338, 0.5592], ["Si", 0.5006, 0.3346, 0.5581], ["Si", 0.6672, 0.6688, 0.5589], ["Si", 0.8334, 0.0001, 0.5589], ["Si", 0.6677, 0.1673, 0.5591], ["Si", 0.8336, 0.4993, 0.559], ["Si", 0.9998, 0.8329, 0.5583], ["Si", 0.9992, 0.333, 0.5584], ["C", 0.1667, 0.5, 0.5443], ["C", 0.3333, 0.8333, 0.5443], ["C", 0.1667, 1.0, 0.5443], ["C", 0.3333, 0.3333, 0.5443], ["C", 0.5, 0.6667, 0.5443], ["C", 0.5, 0.1667, 0.5443], ["C", 0.6667, 0.5, 0.5443], ["C", 0.8333, 0.8333, 0.5443], ["C", 0.6667, 1.0, 0.5443], ["C", 0.8333, 0.3333, 0.5443], ["C", 0.0, 0.6667, 0.5443], ["C", 0.0, 0.1667, 0.5443], ["Si", 0.1667, 0.5, 0.5018], ["Si", 0.3333, 0.8333, 0.5018], ["Si", 0.1667, 1.0, 0.5018], ["Si", 0.3333, 0.3333, 0.5018], ["Si", 0.5, 0.6667, 0.5018], ["Si", 0.5, 0.1667, 0.5018], ["Si", 0.6667, 0.5, 0.5018], ["Si", 0.8333, 0.8333, 0.5018], ["Si", 0.6667, 1.0, 0.5018], ["Si", 0.8333, 0.3333, 0.5018], ["Si", 0.0, 0.6667, 0.5018], ["Si", 0.0, 0.1667, 0.5018], ["C", 0.1667, 0.6667, 0.4877], ["C", 0.3333, 0.0, 0.4877], ["C", 0.1667, 0.1667, 0.4877], ["C", 0.3333, 0.5, 0.4877], ["C", 0.5, 0.8333, 0.4877], ["C", 0.5, 0.3333, 0.4877], ["C", 0.6667, 0.6667, 0.4877], ["C", 0.8333, 0.0, 0.4877], ["C", 0.6667, 0.1667, 0.4877], ["C", 0.8333, 0.5, 0.4877], ["C", 0.0, 0.8333, 0.4877], ["C", 0.0, 0.3333, 0.4877], ["Si", 0.1667, 0.6667, 0.4453], ["Si", 0.3333, 0.0, 0.4453], ["Si", 0.1667, 0.1667, 0.4453], ["Si", 0.3333, 0.5, 0.4453], ["Si", 0.5, 0.8333, 0.4453], ["Si", 0.5, 0.3333, 0.4453], ["Si", 0.6667, 0.6667, 0.4453], ["Si", 0.8333, 0.0, 0.4453], ["Si", 0.6667, 0.1667, 0.4453], ["Si", 0.8333, 0.5, 0.4453], ["Si", 0.0, 0.8333, 0.4453], ["Si", 0.0, 0.3333, 0.4453], ["C", 1.0, 0.5, 0.4313], ["C", 0.1667, 0.8333, 0.4313], ["C", 0.0, 0.0, 0.4313], ["C", 0.1667, 0.3333, 0.4313], ["C", 0.3333, 0.6667, 0.4313], ["C", 0.3333, 0.1667, 0.4313], ["C", 0.5, 0.5, 0.4313], ["C", 0.6667, 0.8333, 0.4313], ["C", 0.5, 1.0, 0.4313], ["C", 0.6667, 0.3333, 0.4313], ["C", 0.8333, 0.6667, 0.4313], ["C", 0.8333, 0.1667, 0.4313], ["Si", 1.0, 0.5, 0.3888], ["Si", 0.1667, 0.8333, 0.3888], ["Si", 0.0, 0.0, 0.3888], ["Si", 0.1667, 0.3333, 0.3888], ["Si", 0.3333, 0.6667, 0.3888], ["Si", 0.3333, 0.1667, 0.3888], ["Si", 0.5, 0.5, 0.3888], ["Si", 0.6667, 0.8333, 0.3888], ["Si", 0.5, 1.0, 0.3888], ["Si", 0.6667, 0.3333, 0.3888], ["Si", 0.8333, 0.6667, 0.3888], ["Si", 0.8333, 0.1667, 0.3888], ["C", 0.1667, 0.6667, 0.3747], ["C", 0.3333, 0.0, 0.3747], ["C", 0.1667, 0.1667, 0.3747], ["C", 0.3333, 0.5, 0.3747], ["C", 0.5, 0.8333, 0.3747], ["C", 0.5, 0.3333, 0.3747], ["C", 0.6667, 0.6667, 0.3747], ["C", 0.8333, 0.0, 0.3747], ["C", 0.6667, 0.1667, 0.3747], ["C", 0.8333, 0.5, 0.3747], ["C", 0.0, 0.8333, 0.3747], ["C", 0.0, 0.3333, 0.3747], ["H", 0.1667, 0.6667, 0.3507], ["H", 0.3333, 0.0, 0.3507], ["H", 0.1667, 0.1667, 0.3507], ["H", 0.3333, 0.5, 0.3507], ["H", 0.5, 0.8333, 0.3507], ["H", 0.5, 0.3333, 0.3507], ["H", 0.6667, 0.6667, 0.3507], ["H", 0.8333, 0.0, 0.3507], ["H", 0.6667, 0.1667, 0.3507], ["H", 0.8333, 0.5, 0.3507], ["H", 0.0, 0.8333, 0.3507], ["H", 0.0, 0.3333, 0.3507], ["Si", 0.9992, 0.5089, 0.0009], ["Si", 0.1706, 0.8365, 0.0007], ["Si", 0.0039, 0.0071, 0.0072], ["Si", 0.1732, 0.3454, 0.003], ["Si", 0.3357, 0.6752, 0.9998], ["Si", 0.3366, 0.1682, 0.0002], ["Si", 0.501, 0.5008, 0.001], ["Si", 0.6644, 0.8359, 0.0001], ["Si", 0.5045, 0.0128, 0.9993], ["Si", 0.6694, 0.3409, 0.0017], ["Si", 0.8325, 0.6784, 0.9961], ["Si", 0.8417, 0.1822, 0.9973], ["C", 0.1673, 0.6704, 0.0146], ["C", 0.3347, 0.0023, 0.0145], ["C", 0.1707, 0.1735, 0.0148], ["C", 0.3386, 0.5101, 0.0152], ["C", 0.5029, 0.8429, 0.0134], ["C", 0.501, 0.3343, 0.0154], ["C", 0.6687, 0.672, 0.0135], ["C", 0.8354, 0.0081, 0.0119], ["C", 0.6734, 0.1737, 0.0139], ["C", 0.8343, 0.5124, 0.0139], ["C", 0.0024, 0.8381, 0.0133], ["C", 0.0035, 0.3421, 0.0145], ["Si", 0.1669, 0.6668, 0.0567], ["Si", 0.3342, 0.0003, 0.0566], ["Si", 0.1679, 0.1678, 0.0576], ["Si", 0.3345, 0.5025, 0.0569], ["Si", 0.5002, 0.8349, 0.0561], ["Si", 0.5004, 0.3332, 0.0569], ["Si", 0.6671, 0.6668, 0.0561], ["Si", 0.833, 0.0018, 0.0565], ["Si", 0.668, 0.1676, 0.0562], ["Si", 0.8331, 0.5029, 0.0563], ["Si", 1.0, 0.833, 0.0569], ["Si", 0.9999, 0.3351, 0.0567], ["C", 0.1667, 0.5, 0.0705], ["C", 0.3333, 0.8333, 0.0705], ["C", 0.1667, 1.0, 0.0705], ["C", 0.3333, 0.3333, 0.0705], ["C", 0.5, 0.6667, 0.0705], ["C", 0.5, 0.1667, 0.0705], ["C", 0.6667, 0.5, 0.0705], ["C", 0.8333, 0.8333, 0.0705], ["C", 0.6667, 1.0, 0.0705], ["C", 0.8333, 0.3333, 0.0705], ["C", 0.0, 0.6667, 0.0705], ["C", 0.0, 0.1667, 0.0705], ["Si", 0.1667, 0.5, 0.113], ["Si", 0.3333, 0.8333, 0.113], ["Si", 0.1667, 1.0, 0.113], ["Si", 0.3333, 0.3333, 0.113], ["Si", 0.5, 0.6667, 0.113], ["Si", 0.5, 0.1667, 0.113], ["Si", 0.6667, 0.5, 0.113], ["Si", 0.8333, 0.8333, 0.113], ["Si", 0.6667, 1.0, 0.113], ["Si", 0.8333, 0.3333, 0.113], ["Si", 0.0, 0.6667, 0.113], ["Si", 0.0, 0.1667, 0.113], ["C", 0.1667, 0.6667, 0.1271], ["C", 0.3333, 0.0, 0.1271], ["C", 0.1667, 0.1667, 0.1271], ["C", 0.3333, 0.5, 0.1271], ["C", 0.5, 0.8333, 0.1271], ["C", 0.5, 0.3333, 0.1271], ["C", 0.6667, 0.6667, 0.1271], ["C", 0.8333, 0.0, 0.1271], ["C", 0.6667, 0.1667, 0.1271], ["C", 0.8333, 0.5, 0.1271], ["C", 0.0, 0.8333, 0.1271], ["C", 0.0, 0.3333, 0.1271], ["Si", 0.1667, 0.6667, 0.1695], ["Si", 0.3333, 0.0, 0.1695], ["Si", 0.1667, 0.1667, 0.1695], ["Si", 0.3333, 0.5, 0.1695], ["Si", 0.5, 0.8333, 0.1695], ["Si", 0.5, 0.3333, 0.1695], ["Si", 0.6667, 0.6667, 0.1695], ["Si", 0.8333, 0.0, 0.1695], ["Si", 0.6667, 0.1667, 0.1695], ["Si", 0.8333, 0.5, 0.1695], ["Si", 0.0, 0.8333, 0.1695], ["Si", 0.0, 0.3333, 0.1695], ["C", 1.0, 0.5, 0.1835], ["C", 0.1667, 0.8333, 0.1835], ["C", 0.0, 0.0, 0.1835], ["C", 0.1667, 0.3333, 0.1835], ["C", 0.3333, 0.6667, 0.1835], ["C", 0.3333, 0.1667, 0.1835], ["C", 0.5, 0.5, 0.1835], ["C", 0.6667, 0.8333, 0.1835], ["C", 0.5, 1.0, 0.1835], ["C", 0.6667, 0.3333, 0.1835], ["C", 0.8333, 0.6667, 0.1835], ["C", 0.8333, 0.1667, 0.1835], ["Si", 1.0, 0.5, 0.2259], ["Si", 0.1667, 0.8333, 0.2259], ["Si", 0.0, 0.0, 0.2259], ["Si", 0.1667, 0.3333, 0.2259], ["Si", 0.3333, 0.6667, 0.2259], ["Si", 0.3333, 0.1667, 0.2259], ["Si", 0.5, 0.5, 0.2259], ["Si", 0.6667, 0.8333, 0.2259], ["Si", 0.5, 1.0, 0.2259], ["Si", 0.6667, 0.3333, 0.2259], ["Si", 0.8333, 0.6667, 0.2259], ["Si", 0.8333, 0.1667, 0.2259], ["C", 0.1667, 0.6667, 0.2401], ["C", 0.3333, 0.0, 0.2401], ["C", 0.1667, 0.1667, 0.2401], ["C", 0.3333, 0.5, 0.2401], ["C", 0.5, 0.8333, 0.2401], ["C", 0.5, 0.3333, 0.2401], ["C", 0.6667, 0.6667, 0.2401], ["C", 0.8333, 0.0, 0.2401], ["C", 0.6667, 0.1667, 0.2401], ["C", 0.8333, 0.5, 0.2401], ["C", 0.0, 0.8333, 0.2401], ["C", 0.0, 0.3333, 0.2401], ["H", 0.1667, 0.6667, 0.2641], ["H", 0.3333, 0.0, 0.2641], ["H", 0.1667, 0.1667, 0.2641], ["H", 0.3333, 0.5, 0.2641], ["H", 0.5, 0.8333, 0.2641], ["H", 0.5, 0.3333, 0.2641], ["H", 0.6667, 0.6667, 0.2641], ["H", 0.8333, 0.0, 0.2641], ["H", 0.6667, 0.1667, 0.2641], ["H", 0.8333, 0.5, 0.2641], ["H", 0.0, 0.8333, 0.2641], ["H", 0.0, 0.3333, 0.2641], ["O", 0.1696, 0.3279, 0.6495], ["O", 0.6228, 0.785, 0.737], ["O", 0.9738, 0.7479, 0.7983], ["O", 0.8204, 0.4994, 0.8136], ["N", 0.1633, 0.2097, 0.9187], ["Al", 0.0005, 0.2186, 0.7302], ["O", 0.3271, 0.083, 0.868], ["O", 0.4556, 0.1228, 0.701], ["O", 0.3821, 0.5735, 0.7013], ["O", 0.7913, 0.2013, 0.8723], ["O", 0.2325, 0.315, 0.8021], ["Al", 0.6575, 0.3399, 0.8213], ["N", 0.1572, 0.8309, 0.6552], ["O", 0.0137, 0.9729, 0.8197], ["Al", 0.2292, 0.9178, 0.885], ["O", 0.7574, 0.3237, 0.7567], ["Si", 0.4901, 0.9973, 0.6872], ["Al", 0.1258, 0.5335, 0.7704], ["Al", 0.1414, 0.9066, 0.8142], ["O", 0.1076, 0.6854, 0.9142], ["Al", 0.809, 0.6307, 0.6889], ["O", 0.7999, 0.4792, 0.7053], ["O", 0.6935, 0.192, 0.8112], ["O", 0.0631, 0.3502, 0.7628], ["N", 0.7988, 0.7565, 0.846], ["O", 0.687, 0.3418, 0.9653], ["O", 0.8135, 0.39, 0.9142], ["O", 0.1196, 0.6454, 0.7024], ["Al", 0.0689, 0.413, 0.836], ["Si", 0.8654, 0.4184, 0.7283], ["O", 0.3379, 0.7007, 0.9049], ["O", 0.9736, 0.0243, 0.879], ["Si", 0.224, 0.7307, 0.6734], ["Al", 0.1443, 0.5641, 0.8907], ["O", 0.3236, 0.1821, 0.754], ["O", 0.9202, 0.9847, 0.939], ["Si", 0.651, 0.6756, 0.7597], ["O", 0.0938, 0.4064, 0.9118], ["O", 0.6415, 0.6038, 0.6996], ["Al", 0.9817, 0.892, 0.8585], ["O", 0.8624, 0.0291, 0.71], ["O", 0.4903, 0.522, 0.6498], ["O", 0.9266, 0.3252, 0.7119], ["Si", 0.3987, 0.5092, 0.8484], ["Si", 0.859, 0.8193, 0.8099], ["N", 0.8476, 0.7179, 0.9571], ["O", 0.2083, 0.8878, 0.7403], ["O", 0.9613, 0.229, 0.8221], ["O", 0.1637, 0.8194, 0.964], ["Si", 0.686, 0.7981, 0.8661], ["Al", 0.4788, 0.6582, 0.9074], ["Al", 0.2822, 0.7712, 0.9356], ["Al", 0.4261, 0.6594, 0.7354], ["Al", 0.9917, 0.6174, 0.8338], ["O", 0.6561, 0.3425, 0.8624], ["Al", 0.4642, 0.2532, 0.8772], ["O", 0.6469, 0.0348, 0.6975], ["O", 0.4997, 0.0374, 0.9628], ["O", 0.0168, 0.482, 0.6527], ["Al", 0.2192, 0.2297, 0.6764], ["O", 0.5073, 0.094, 0.7655], ["N", 0.8681, 0.2238, 0.9589], ["Al", 0.4115, 0.4117, 0.7904], ["O", 0.3328, 0.6912, 0.964], ["O", 0.7413, 0.0684, 0.765], ["O", 0.9884, 0.0898, 0.7593], ["Al", 0.0597, 0.2182, 0.7888], ["N", 0.1042, 0.8112, 0.8519], ["O", 0.4887, 0.014, 0.6513], ["O", 0.3049, 0.0187, 0.8022], ["Al", 0.0454, 0.2758, 0.9393], ["Al", 0.3423, 0.3366, 0.9451], ["Al", 0.2325, 0.3634, 0.8922], ["O", 0.4065, 0.3442, 0.6927], ["O", 0.5106, 0.6617, 0.867], ["Al", 0.0165, 0.7501, 0.9374], ["O", 0.4895, 0.4781, 0.9658], ["Si", 0.7725, 0.0226, 0.6785], ["N", 0.7611, 0.8199, 0.7821], ["O", 0.0193, 0.9941, 0.6513], ["N", 0.684, 0.7782, 0.9063], ["Si", 0.4838, 0.5228, 0.6861], ["O", 0.3067, 0.6748, 0.651], ["N", 0.9751, 0.4864, 0.8634], ["O", 0.1765, 0.056, 0.6954], ["O", 0.3305, 0.1825, 0.6495], ["O", 0.4767, 0.5497, 0.8174], ["N", 0.8634, 0.1691, 0.6558], ["Si", 0.0666, 0.9059, 0.6753], ["O", 0.0945, 0.5525, 0.8096], ["Si", 0.8314, 0.3591, 0.9487], ["O", 0.1188, 0.2786, 0.7002], ["Si", 0.4073, 0.1533, 0.7813], ["O", 0.9533, 0.8003, 0.6995], ["Al", 0.489, 0.2575, 0.6732], ["O", 0.3804, 0.475, 0.917], ["N", 0.2855, 0.6786, 0.7537], ["Al", 0.0182, 0.3357, 0.6732], ["Si", 0.2381, 0.7636, 0.7279], ["O", 0.6636, 0.8296, 0.9636], ["O", 0.975, 0.5066, 0.9638], ["O", 0.7319, 0.5842, 0.7572], ["O", 0.6925, 0.8767, 0.6558], ["Al", 0.7803, 0.1187, 0.8381], ["Al", 0.863, 0.5776, 0.7772], ["O", 0.8311, 0.6589, 0.6507], ["Si", 0.0411, 0.0391, 0.9118], ["N", 0.3328, 0.1653, 0.9625], ["Al", 0.2892, 0.0612, 0.725], ["O", 0.0771, 0.9037, 0.9106], ["O", 0.695, 0.9377, 0.8496], ["Si", 0.812, 0.3573, 0.8786], ["O", 0.3403, 0.9503, 0.9191], ["N", 0.3613, 0.8383, 0.6991], ["O", 0.4924, 0.2362, 0.9158], ["O", 0.4756, 0.5506, 0.7608], ["N", 0.5046, 0.3101, 0.8002], ["O", 0.9793, 0.5509, 0.7532], ["Al", 0.7963, 0.9551, 0.749], ["O", 0.6435, 0.3297, 0.6523], ["Si", 0.421, 0.1045, 0.9398], ["Si", 0.6758, 0.1657, 0.7729], ["Si", 0.7735, 0.8181, 0.9396], ["O", 0.3936, 0.3699, 0.8671], ["O", 0.1858, 0.3442, 0.9668], ["N", 0.2289, 0.4753, 0.8601]]}, "structure_after_r2scan": {"lattice_angstrom": [[9.228, 5.328, 0.0], [-9.228, 5.328, 0.0], [0.0, 0.0, 44.576]], "sites_fractional": [["Si", 0.9999, 0.4919, 0.6161], ["Si", 0.1619, 0.8289, 0.6151], ["Si", 0.0005, 0.9942, 0.6139], ["Si", 0.1666, 0.3301, 0.6127], ["Si", 0.327, 0.6646, 0.6141], ["Si", 0.3316, 0.1662, 0.6121], ["Si", 0.4979, 0.5029, 0.6137], ["Si", 0.671, 0.8377, 0.6174], ["Si", 0.4976, 0.9994, 0.6145], ["Si", 0.6627, 0.3304, 0.6156], ["Si", 0.8303, 0.6597, 0.6149], ["Si", 0.8377, 0.1633, 0.617], ["C", 0.1618, 0.6636, 0.6004], ["C", 0.3307, 0.9974, 0.6005], ["C", 0.1644, 0.1627, 0.5994], ["C", 0.331, 0.5002, 0.6], ["C", 0.5001, 0.832, 0.6024], ["C", 0.4991, 0.3348, 0.6001], ["C", 0.6668, 0.6689, 0.6016], ["C", 0.8348, 0.9978, 0.6012], ["C", 0.6678, 0.1646, 0.6021], ["C", 0.8325, 0.4939, 0.6016], ["C", 0.9972, 0.8282, 0.6003], ["C", 0.999, 0.3286, 0.6003], ["Si", 0.165, 0.6659, 0.5584], ["Si", 0.3326, 0.9991, 0.5582], ["Si", 0.1657, 0.1657, 0.5577], ["Si", 0.3327, 0.5003, 0.558], ["Si", 0.5006, 0.8331, 0.5591], ["Si", 0.5003, 0.334, 0.5581], ["Si", 0.667, 0.668, 0.5589], ["Si", 0.8334, 0.9994, 0.5588], ["Si", 0.6676, 0.1666, 0.5591], ["Si", 0.8334, 0.4985, 0.559], ["Si", 0.9995, 0.8321, 0.5583], ["Si", 0.9991, 0.3322, 0.5584], ["C", 0.1667, 0.5, 0.5443], ["C", 0.3333, 0.8333, 0.5443], ["C", 0.1667, 1.0, 0.5443], ["C", 0.3333, 0.3333, 0.5443], ["C", 0.5, 0.6667, 0.5443], ["C", 0.5, 0.1667, 0.5443], ["C", 0.6667, 0.5, 0.5443], ["C", 0.8333, 0.8333, 0.5443], ["C", 0.6667, 1.0, 0.5443], ["C", 0.8333, 0.3333, 0.5443], ["C", 0.0, 0.6667, 0.5443], ["C", 0.0, 0.1667, 0.5443], ["Si", 0.1667, 0.5, 0.5018], ["Si", 0.3333, 0.8333, 0.5018], ["Si", 0.1667, 1.0, 0.5018], ["Si", 0.3333, 0.3333, 0.5018], ["Si", 0.5, 0.6667, 0.5018], ["Si", 0.5, 0.1667, 0.5018], ["Si", 0.6667, 0.5, 0.5018], ["Si", 0.8333, 0.8333, 0.5018], ["Si", 0.6667, 1.0, 0.5018], ["Si", 0.8333, 0.3333, 0.5018], ["Si", 0.0, 0.6667, 0.5018], ["Si", 0.0, 0.1667, 0.5018], ["C", 0.1667, 0.6667, 0.4877], ["C", 0.3333, 0.0, 0.4877], ["C", 0.1667, 0.1667, 0.4877], ["C", 0.3333, 0.5, 0.4877], ["C", 0.5, 0.8333, 0.4877], ["C", 0.5, 0.3333, 0.4877], ["C", 0.6667, 0.6667, 0.4877], ["C", 0.8333, 0.0, 0.4877], ["C", 0.6667, 0.1667, 0.4877], ["C", 0.8333, 0.5, 0.4877], ["C", 0.0, 0.8333, 0.4877], ["C", 0.0, 0.3333, 0.4877], ["Si", 0.1667, 0.6667, 0.4453], ["Si", 0.3333, 0.0, 0.4453], ["Si", 0.1667, 0.1667, 0.4453], ["Si", 0.3333, 0.5, 0.4453], ["Si", 0.5, 0.8333, 0.4453], ["Si", 0.5, 0.3333, 0.4453], ["Si", 0.6667, 0.6667, 0.4453], ["Si", 0.8333, 0.0, 0.4453], ["Si", 0.6667, 0.1667, 0.4453], ["Si", 0.8333, 0.5, 0.4453], ["Si", 0.0, 0.8333, 0.4453], ["Si", 0.0, 0.3333, 0.4453], ["C", 1.0, 0.5, 0.4313], ["C", 0.1667, 0.8333, 0.4313], ["C", 0.0, 0.0, 0.4313], ["C", 0.1667, 0.3333, 0.4313], ["C", 0.3333, 0.6667, 0.4313], ["C", 0.3333, 0.1667, 0.4313], ["C", 0.5, 0.5, 0.4313], ["C", 0.6667, 0.8333, 0.4313], ["C", 0.5, 1.0, 0.4313], ["C", 0.6667, 0.3333, 0.4313], ["C", 0.8333, 0.6667, 0.4313], ["C", 0.8333, 0.1667, 0.4313], ["Si", 1.0, 0.5, 0.3888], ["Si", 0.1667, 0.8333, 0.3888], ["Si", 0.0, 0.0, 0.3888], ["Si", 0.1667, 0.3333, 0.3888], ["Si", 0.3333, 0.6667, 0.3888], ["Si", 0.3333, 0.1667, 0.3888], ["Si", 0.5, 0.5, 0.3888], ["Si", 0.6667, 0.8333, 0.3888], ["Si", 0.5, 1.0, 0.3888], ["Si", 0.6667, 0.3333, 0.3888], ["Si", 0.8333, 0.6667, 0.3888], ["Si", 0.8333, 0.1667, 0.3888], ["C", 0.1667, 0.6667, 0.3747], ["C", 0.3333, 0.0, 0.3747], ["C", 0.1667, 0.1667, 0.3747], ["C", 0.3333, 0.5, 0.3747], ["C", 0.5, 0.8333, 0.3747], ["C", 0.5, 0.3333, 0.3747], ["C", 0.6667, 0.6667, 0.3747], ["C", 0.8333, 0.0, 0.3747], ["C", 0.6667, 0.1667, 0.3747], ["C", 0.8333, 0.5, 0.3747], ["C", 0.0, 0.8333, 0.3747], ["C", 0.0, 0.3333, 0.3747], ["H", 0.1667, 0.6667, 0.3507], ["H", 0.3333, 0.0, 0.3507], ["H", 0.1667, 0.1667, 0.3507], ["H", 0.3333, 0.5, 0.3507], ["H", 0.5, 0.8333, 0.3507], ["H", 0.5, 0.3333, 0.3507], ["H", 0.6667, 0.6667, 0.3507], ["H", 0.8333, 0.0, 0.3507], ["H", 0.6667, 0.1667, 0.3507], ["H", 0.8333, 0.5, 0.3507], ["H", 0.0, 0.8333, 0.3507], ["H", 0.0, 0.3333, 0.3507], ["Si", 0.9969, 0.5035, 0.0004], ["Si", 0.1678, 0.8311, 0.0003], ["Si", 0.0021, 0.0028, 0.0065], ["Si", 0.1706, 0.34, 0.0025], ["Si", 0.3336, 0.67, 0.9995], ["Si", 0.3353, 0.1632, 0.9996], ["Si", 0.4982, 0.496, 0.0003], ["Si", 0.6623, 0.8305, 0.9996], ["Si", 0.5021, 0.0071, 0.9992], ["Si", 0.6675, 0.336, 0.0012], ["Si", 0.8297, 0.6722, 0.996], ["Si", 0.8391, 0.1763, 0.9972], ["C", 0.1653, 0.6659, 0.0144], ["C", 0.3326, 0.9976, 0.0143], ["C", 0.1692, 0.1693, 0.0146], ["C", 0.3361, 0.5052, 0.0148], ["C", 0.5012, 0.8383, 0.0132], ["C", 0.4997, 0.3308, 0.015], ["C", 0.6659, 0.6671, 0.0134], ["C", 0.8333, 0.0032, 0.0119], ["C", 0.6707, 0.1691, 0.0138], ["C", 0.8326, 0.5073, 0.0138], ["C", 0.0003, 0.8341, 0.0131], ["C", 0.0018, 0.3378, 0.0143], ["Si", 0.1665, 0.6659, 0.0565], ["Si", 0.3337, 0.9995, 0.0564], ["Si", 0.1676, 0.167, 0.0574], ["Si", 0.334, 0.5017, 0.0566], ["Si", 0.4999, 0.834, 0.0559], ["Si", 0.5003, 0.3325, 0.0566], ["Si", 0.6664, 0.6656, 0.0559], ["Si", 0.8328, 0.001, 0.0565], ["Si", 0.6676, 0.1669, 0.0561], ["Si", 0.8327, 0.502, 0.0561], ["Si", 0.9998, 0.8325, 0.0567], ["Si", 0.9999, 0.3346, 0.0565], ["C", 0.1667, 0.5, 0.0705], ["C", 0.3333, 0.8333, 0.0705], ["C", 0.1667, 1.0, 0.0705], ["C", 0.3333, 0.3333, 0.0705], ["C", 0.5, 0.6667, 0.0705], ["C", 0.5, 0.1667, 0.0705], ["C", 0.6667, 0.5, 0.0705], ["C", 0.8333, 0.8333, 0.0705], ["C", 0.6667, 1.0, 0.0705], ["C", 0.8333, 0.3333, 0.0705], ["C", 0.0, 0.6667, 0.0705], ["C", 0.0, 0.1667, 0.0705], ["Si", 0.1667, 0.5, 0.113], ["Si", 0.3333, 0.8333, 0.113], ["Si", 0.1667, 1.0, 0.113], ["Si", 0.3333, 0.3333, 0.113], ["Si", 0.5, 0.6667, 0.113], ["Si", 0.5, 0.1667, 0.113], ["Si", 0.6667, 0.5, 0.113], ["Si", 0.8333, 0.8333, 0.113], ["Si", 0.6667, 1.0, 0.113], ["Si", 0.8333, 0.3333, 0.113], ["Si", 0.0, 0.6667, 0.113], ["Si", 0.0, 0.1667, 0.113], ["C", 0.1667, 0.6667, 0.1271], ["C", 0.3333, 0.0, 0.1271], ["C", 0.1667, 0.1667, 0.1271], ["C", 0.3333, 0.5, 0.1271], ["C", 0.5, 0.8333, 0.1271], ["C", 0.5, 0.3333, 0.1271], ["C", 0.6667, 0.6667, 0.1271], ["C", 0.8333, 0.0, 0.1271], ["C", 0.6667, 0.1667, 0.1271], ["C", 0.8333, 0.5, 0.1271], ["C", 0.0, 0.8333, 0.1271], ["C", 0.0, 0.3333, 0.1271], ["Si", 0.1667, 0.6667, 0.1695], ["Si", 0.3333, 0.0, 0.1695], ["Si", 0.1667, 0.1667, 0.1695], ["Si", 0.3333, 0.5, 0.1695], ["Si", 0.5, 0.8333, 0.1695], ["Si", 0.5, 0.3333, 0.1695], ["Si", 0.6667, 0.6667, 0.1695], ["Si", 0.8333, 0.0, 0.1695], ["Si", 0.6667, 0.1667, 0.1695], ["Si", 0.8333, 0.5, 0.1695], ["Si", 0.0, 0.8333, 0.1695], ["Si", 0.0, 0.3333, 0.1695], ["C", 1.0, 0.5, 0.1835], ["C", 0.1667, 0.8333, 0.1835], ["C", 0.0, 0.0, 0.1835], ["C", 0.1667, 0.3333, 0.1835], ["C", 0.3333, 0.6667, 0.1835], ["C", 0.3333, 0.1667, 0.1835], ["C", 0.5, 0.5, 0.1835], ["C", 0.6667, 0.8333, 0.1835], ["C", 0.5, 1.0, 0.1835], ["C", 0.6667, 0.3333, 0.1835], ["C", 0.8333, 0.6667, 0.1835], ["C", 0.8333, 0.1667, 0.1835], ["Si", 1.0, 0.5, 0.2259], ["Si", 0.1667, 0.8333, 0.2259], ["Si", 0.0, 0.0, 0.2259], ["Si", 0.1667, 0.3333, 0.2259], ["Si", 0.3333, 0.6667, 0.2259], ["Si", 0.3333, 0.1667, 0.2259], ["Si", 0.5, 0.5, 0.2259], ["Si", 0.6667, 0.8333, 0.2259], ["Si", 0.5, 1.0, 0.2259], ["Si", 0.6667, 0.3333, 0.2259], ["Si", 0.8333, 0.6667, 0.2259], ["Si", 0.8333, 0.1667, 0.2259], ["C", 0.1667, 0.6667, 0.2401], ["C", 0.3333, 0.0, 0.2401], ["C", 0.1667, 0.1667, 0.2401], ["C", 0.3333, 0.5, 0.2401], ["C", 0.5, 0.8333, 0.2401], ["C", 0.5, 0.3333, 0.2401], ["C", 0.6667, 0.6667, 0.2401], ["C", 0.8333, 0.0, 0.2401], ["C", 0.6667, 0.1667, 0.2401], ["C", 0.8333, 0.5, 0.2401], ["C", 0.0, 0.8333, 0.2401], ["C", 0.0, 0.3333, 0.2401], ["H", 0.1667, 0.6667, 0.2641], ["H", 0.3333, 0.0, 0.2641], ["H", 0.1667, 0.1667, 0.2641], ["H", 0.3333, 0.5, 0.2641], ["H", 0.5, 0.8333, 0.2641], ["H", 0.5, 0.3333, 0.2641], ["H", 0.6667, 0.6667, 0.2641], ["H", 0.8333, 0.0, 0.2641], ["H", 0.6667, 0.1667, 0.2641], ["H", 0.8333, 0.5, 0.2641], ["H", 0.0, 0.8333, 0.2641], ["H", 0.0, 0.3333, 0.2641], ["O", 0.1674, 0.3198, 0.6494], ["O", 0.6181, 0.7638, 0.7376], ["O", 0.9679, 0.7225, 0.799], ["O", 0.8129, 0.4737, 0.8132], ["N", 0.1572, 0.1912, 0.9184], ["Al", 0.9917, 0.1977, 0.7293], ["O", 0.3196, 0.0604, 0.8676], ["O", 0.451, 0.1102, 0.7009], ["O", 0.38, 0.5616, 0.701], ["O", 0.7846, 0.1789, 0.8717], ["O", 0.2259, 0.2963, 0.8014], ["Al", 0.6508, 0.3144, 0.8209], ["N", 0.1515, 0.8192, 0.6546], ["O", 0.0091, 0.9493, 0.8199], ["Al", 0.2225, 0.8959, 0.8847], ["O", 0.7478, 0.3017, 0.7557], ["Si", 0.485, 0.9849, 0.6869], ["Al", 0.1199, 0.5126, 0.7698], ["Al", 0.1361, 0.8835, 0.8148], ["O", 0.1002, 0.6672, 0.914], ["Al", 0.8068, 0.6171, 0.6884], ["O", 0.7971, 0.4642, 0.7046], ["O", 0.6871, 0.1673, 0.8105], ["O", 0.0555, 0.3286, 0.762], ["N", 0.7927, 0.7342, 0.8463], ["O", 0.6853, 0.3349, 0.9647], ["O", 0.8093, 0.3724, 0.9136], ["O", 0.1151, 0.6292, 0.7017], ["Al", 0.0637, 0.3903, 0.8352], ["Si", 0.858, 0.3994, 0.7279], ["O", 0.3297, 0.6824, 0.904], ["O", 0.9682, 0.0057, 0.8781], ["Si", 0.2175, 0.7178, 0.6727], ["Al", 0.1369, 0.5441, 0.8901], ["O", 0.319, 0.1601, 0.7543], ["O", 0.9131, 0.9708, 0.938], ["Si", 0.6454, 0.6543, 0.7604], ["O", 0.0871, 0.3863, 0.911], ["O", 0.6394, 0.5891, 0.6992], ["Al", 0.9757, 0.8681, 0.8592], ["O", 0.8565, 0.0129, 0.7091], ["O", 0.4876, 0.5145, 0.6497], ["O", 0.9199, 0.3077, 0.7113], ["Si", 0.3932, 0.4866, 0.8482], ["Si", 0.8546, 0.7969, 0.8102], ["N", 0.8415, 0.7053, 0.9567], ["O", 0.2, 0.8681, 0.7398], ["O", 0.9546, 0.2065, 0.8214], ["O", 0.1566, 0.8076, 0.9637], ["Si", 0.6796, 0.7768, 0.8656], ["Al", 0.4713, 0.6404, 0.9068], ["Al", 0.2747, 0.7534, 0.9349], ["Al", 0.4209, 0.6377, 0.736], ["Al", 0.9851, 0.5947, 0.8331], ["O", 0.6499, 0.3193, 0.862], ["Al", 0.4579, 0.2308, 0.8765], ["O", 0.6424, 0.0225, 0.6967], ["O", 0.4974, 0.0275, 0.9626], ["O", 0.0161, 0.4741, 0.6522], ["Al", 0.2149, 0.2174, 0.676], ["O", 0.5015, 0.0681, 0.7646], ["N", 0.8644, 0.2136, 0.9587], ["Al", 0.4058, 0.3856, 0.7903], ["O", 0.3299, 0.6812, 0.9636], ["O", 0.7402, 0.051, 0.7634], ["O", 0.9845, 0.0687, 0.7583], ["Al", 0.0539, 0.1974, 0.7878], ["N", 0.0979, 0.7871, 0.8522], ["O", 0.4848, 0.0059, 0.651], ["O", 0.2983, 0.988, 0.8013], ["Al", 0.0386, 0.2575, 0.9389], ["Al", 0.3365, 0.3256, 0.945], ["Al", 0.2251, 0.3427, 0.8915], ["O", 0.4025, 0.3324, 0.6923], ["O", 0.5039, 0.6408, 0.8665], ["Al", 0.0092, 0.7323, 0.9375], ["O", 0.484, 0.4709, 0.9651], ["Si", 0.7687, 0.0124, 0.6777], ["N", 0.7583, 0.7994, 0.7822], ["O", 0.0188, 0.9868, 0.651], ["N", 0.6761, 0.7603, 0.906], ["Si", 0.4815, 0.5107, 0.6858], ["O", 0.3042, 0.6668, 0.6503], ["N", 0.9687, 0.4635, 0.8627], ["O", 0.1741, 0.0432, 0.695], ["O", 0.3277, 0.1738, 0.6491], ["O", 0.4744, 0.5238, 0.8174], ["N", 0.8611, 0.1601, 0.6553], ["Si", 0.0626, 0.8944, 0.6749], ["O", 0.0886, 0.5302, 0.8091], ["Si", 0.8279, 0.348, 0.9483], ["O", 0.1125, 0.263, 0.6997], ["Si", 0.4008, 0.1256, 0.7811], ["O", 0.9489, 0.7881, 0.6989], ["Al", 0.485, 0.2448, 0.6732], ["O", 0.3735, 0.4567, 0.916], ["N", 0.2787, 0.6581, 0.7528], ["Al", 0.0155, 0.3257, 0.6728], ["Si", 0.2335, 0.7461, 0.7274], ["O", 0.6599, 0.8213, 0.9632], ["O", 0.9699, 0.4987, 0.9631], ["O", 0.7251, 0.5619, 0.7575], ["O", 0.6899, 0.8685, 0.6548], ["Al", 0.7744, 0.0961, 0.8375], ["Al", 0.8562, 0.5542, 0.7772], ["O", 0.8274, 0.6503, 0.6503], ["Si", 0.0342, 0.0216, 0.911], ["N", 0.3322, 0.1573, 0.9617], ["Al", 0.2823, 0.0416, 0.7247], ["O", 0.0668, 0.8831, 0.9097], ["O", 0.6874, 0.9144, 0.8484], ["Si", 0.8059, 0.3351, 0.8781], ["O", 0.3329, 0.9329, 0.9193], ["N", 0.3544, 0.8261, 0.6982], ["O", 0.492, 0.215, 0.9146], ["O", 0.4696, 0.5279, 0.7611], ["N", 0.4964, 0.2818, 0.8001], ["O", 0.9722, 0.5292, 0.7528], ["Al", 0.793, 0.934, 0.7485], ["O", 0.6382, 0.3221, 0.6519], ["Si", 0.4165, 0.0895, 0.9395], ["Si", 0.6703, 0.1435, 0.7722], ["Si", 0.7663, 0.8041, 0.9392], ["O", 0.3852, 0.3459, 0.8669], ["O", 0.1806, 0.3325, 0.9661], ["N", 0.2239, 0.4554, 0.8594]]}, "definitions": "The barrier for holes is the channel's valence edge less the insulator's, and that for electrons is the insulator's conduction edge less the channel's. By our own rule, the glass's valence edge passes over one filled level for every 20 anions, which in oxides usually puts it 0.2 to 0.7 eV under the highest, and with nitrogen can put it further. Its conduction edge passes over up to as many empty levels that are spread over fewer than ten atoms.", "run_times": ["r²SCAN and HSE06 on the channel's crystal (8 atoms): 8 s on 16 vCPUs (Intel Xeon).", "melt, quench and vibrations of the glass with PET-MAD, 6 runs (122 atoms): 1,473 to 1,569 s each on 4 vCPUs (Intel Xeon).", "r²SCAN relaxation of the glass in the DFT code, 6 runs (122 atoms): 117 to 403 s each on 16 vCPUs (AMD EPYC, Intel Xeon).", "levels of the glass in the DFT code, once with HSE06 and twice with dielectric-dependent PBE0, 6 runs (122 atoms): 204 to 504 s each on 16 vCPUs (Intel Xeon).", "melt and quench of the insulator on the channel with PET-MAD, 10 runs (294 atoms): 1,216 to 2,300 s each on 16 vCPUs (AMD EPYC, Intel Xeon).", "r²SCAN relaxation of the stack in the DFT code, 10 runs (390 atoms): 156 to 381 s each on 16 vCPUs (AMD EPYC, Intel Xeon)."]}